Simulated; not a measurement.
{"formula": "Sr2PtO3", "space_group": "Immm", "property": "band gap", "method": {"name": "HSE06, without phonons or spin–orbit coupling, but for the values that name the coupling", "program": "dft", "known_error": "We have no test on such crystals, and in our tests on nine compounds of Pd, Pt or Ir without moments, none an oxide, fluoride or chloride, HSE06 missed the measured gap by 0.3 eV on average, either way."}, "notes": ["The change that spin–orbit coupling makes to the gap is from HSE06 made self-consistent with it.", "Coordinates of k are in the reciprocal axes of the conventional cell."], "values": {"band_gap_eV": 2.06, "gap_type": "indirect", "valence_top_at": "zone-boundary point k = (0, 0.5, 0.5)", "conduction_bottom_at": "zone-boundary point k = (0, 0, 1)", "least_direct_gap_eV": 2.55, "least_direct_gap_at": "zone-boundary point k = (0, 0, 1)", "band_gap_with_spin_orbit_eV": 1.99, "least_direct_gap_with_spin_orbit_eV": 2.26}, "structure": {"cell": {"a": 3.579, "b": 4.001, "c": 12.78}, "sites": [["Sr", "4i", 0, 0, 0.3532], ["Pt", "2a", 0, 0, 0], ["O", "2d", 0.5, 0, 0.5], ["O", "4i", 0, 0, 0.1611]], "relaxed_in": "r²SCAN", "starting_structure": "a calculated one from the Alexandria database"}, "ground_state": {"method": "r²SCAN", "program": "dft", "energy_above_hull_meV_per_atom": 22, "band_gap_eV": 0.72, "band_gap_with_spin_orbit_eV": 0.65, "magnetic_order": "none"}, "run_times": {"this_property": ["HSE06 single point with band energies, 2 runs (6 atoms): 7 s (48 k-points, bands at 2 k-points) and 14 s (243 k-points, bands at 6 k-points) on 16 vCPUs (AMD EPYC).", "HSE06+SOC single point with band energies (6 atoms, 48 k-points, bands at 2 k-points): 27 s on 16 vCPUs (AMD EPYC).", "Together these used 13 vCPU-minutes."]}}